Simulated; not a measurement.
{"formula": "HgScPuO6", "space_group": "P-31c", "property": "orbital make-up of the electronic states", "method": {"name": "r²SCAN, with Löwdin's projections of the states", "program": "our DFT code", "known_error": "In our tests on 61 crystals, our DFT code and VASP agreed within 0.05 eV on a centre and 1 point on a share nine times in ten, but another choice of orbitals often changes a share by 10 to 60% of itself, and typically moves a centre by 0.1 eV, or by 0.3 for an early metal's d and 0.7 for a metal's p."}, "notes": ["Our DFT code projects the states on free atoms' orbitals, made orthogonal by Löwdin's method, and our own script averages over energy, so counts and shares are approximate.", "A shell's centre is the mean energy of the middle 80% of its filled states, over all its element's atoms, and its marks are the means around their 10% and 90% points. Its count includes its share of the bonds, so a formally empty shell has one too.", "What a shell has below the lowest energy that is counted, as in the 2s bands of N, O and F, is left out, so its count can be short.", "Energies are from the valence-band top, and states are counted down to −12 eV, or −17 for Hg 5d. A shell may have gaps between its marks, so its centre is a mean and needn't be a level. Weight in a distant band can pull a mark far out, and the centre too.", "In reality the 5f states of Pu are much changed by spin–orbit coupling and by correlation, which are left out, so their figures are only a rough guide.", "The shares of the highest filled and the lowest empty state are means over any states that are degenerate with them. Those within 0.3 eV can differ, since a flatter band nearby can outweigh that state.", "The rest of the states lies in shells that aren't named, such as most elements' outer s, or in no orbital, as between the atoms. Most metals' empty p shells aren't projected on, so their neighbours' counts and shares take in part of that weight.", "The d shells of Sc and Pu are wide enough to take in part of the neighbours' states, so their weight in the filled states can be too high.", "These states are calculated without spin–orbit coupling, which would split Hg 5d.", "The remaining notes are on the crystal's structure and ground state.", "A partly filled 5f shell has several states in r²SCAN, and a calculation can end in one that is up to 0.1 eV per atom above the lowest, with another gap and another ranking of the magnetic orders.", "r²SCAN puts the filled 5f levels of plutonium too high and the empty ones too low, so the real gap may be much wider than r²SCAN's, as it was by 1.5 to 2 eV in our tests of three dioxides.", "With spin–orbit coupling a gap in r²SCAN is usually too narrow, so it needn't be nearer the real one than the gap without.", "r²SCAN can choose the wrong magnetic order, or give one to a crystal that really has none."], "caution": "The crystal's structure or ground state is in some doubt; see the notes after the results.", "values": {"filled_shells": {"Hg 5d": {"electrons_per_atom": 9.9, "centre_eV": -4.8, "lower_mark_eV": -5.5, "upper_mark_eV": -2.2}, "Sc 3d": {"electrons_per_atom": 1.1, "centre_eV": -2.51, "lower_mark_eV": -4.4, "upper_mark_eV": -0.7}, "Pu 6d": {"electrons_per_atom": 1.6, "centre_eV": -3.59, "lower_mark_eV": -5.2, "upper_mark_eV": -2.1}, "Pu 5f": {"electrons_per_atom": 4.7, "centre_eV": -1.85, "lower_mark_eV": -3.5, "upper_mark_eV": -0.5}, "O 2p": {"electrons_per_atom": 4.6, "centre_eV": -2.36, "lower_mark_eV": -4.5, "upper_mark_eV": -0.6}}, "shares_within_0.3_eV_of_the_valence_band_top_percent": {"O 2p": 71, "Pu 5f": 12, "Hg 5d": 9, "Sc 3d": 3, "the rest": 5}, "shares_within_0.3_eV_of_the_conduction_band_bottom_percent": {"Pu 5f": 74, "O 2p": 10, "Sc 3d": 1, "the rest": 14}, "shares_of_the_highest_filled_state_percent": {"O 2p": 73, "Hg 5d": 10, "Pu 5f": 7, "Sc 3d": 2, "the rest": 7}, "shares_of_the_lowest_empty_state_percent": {"Pu 5f": 74, "O 2p": 5, "Sc 3d": 2, "the rest": 18}}, "structure": {"cell": {"a": 5.504, "c": 9.452}, "sites": [["Hg", "2b", 0, 0, 0], ["Sc", "2c", "1/3", "2/3", 0.25], ["Pu", "2d", "2/3", "1/3", 0.25], ["O", "12i", 0.0149, 0.3691, 0.6384]], "relaxed_in": "r²SCAN", "starting_structure": "a calculated one from the Alexandria database"}, "ground_state": {"method": "r²SCAN", "program": "our DFT code", "energy_above_hull_meV_per_atom": 109, "magnetic_order": "antiferromagnetic", "kind_of_order_is_decided_in_this_method": false}, "notes_on_the_results": {"notes": ["The remaining notes are on the crystal's structure and ground state.", "The ground state's moments on plutonium are the spins alone, without the orbital moments that spin–orbit coupling brings. The real moments on plutonium, and their order, may be quite different, or they may vanish.", "The magnetic order is undecided, since the lowest states are too close to rank with confidence.", "The gap depends on the order: in r²SCAN and on the same k-points, another state, with a net moment of 1.0 μB per formula unit, has a gap that is 0.10 eV narrower."]}, "run_times": {"this_property": ["Our DFT code, r²SCAN single point with density of states (18 atoms, 108 k-points, 864-point k-mesh for the density of states, spin-polarised): 1.8 min on 16 vCPUs (Intel Xeon)."]}}